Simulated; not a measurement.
{"formula": "TiTa6Mo5", "space_group": "Cmmm", "property": "magnetic ground state among collinear orders", "method": {"name": "r²SCAN", "program": "dft", "known_error": "On metals with no moment on V to Ni or in an f shell in our tests, it told rightly whether a magnet has a net moment or is an antiferromagnet in 4 of 7, gave moments to 7 of 18 that have no magnetic order, and made weak magnets' moments several times too large. Its competing phases and elements may have used any of our builds. Put on one zero, their energies agreed within 0.13 meV per atom in nine of ten, but about one magnetic run in fifty ended in another state."}, "notes": ["The moments are spins alone, and a site's is that within a sphere whose radius is about 0.4 of its atom's shortest bond.", "A label such as Ta1 counts that element's sites, in the structure's order.", "The values with spin–orbit coupling rest on a further run, with no atom moved and the spins started along c. All the others leave it out.", "The polarisation is averaged over about 0.1 eV."], "caution": "Some of these results are doubtful; see the notes after them.", "structure": {"cell": {"a": 4.557, "b": 13.696, "c": 6.445}, "sites": [["Ti", "2a", 0, 0, 0], ["Ta", "4l", 0, 0.5, 0.2555], ["Ta", "8n", 0, 0.1689, 0.2524], ["Mo", "2d", 0, 0, 0.5], ["Mo", "4i", 0, 0.3366, 0], ["Mo", "4j", 0, 0.3333, 0.5]], "relaxed_in": "r²SCAN", "starting_structure": "a calculated one from the Alexandria database"}, "values": {"magnetic_order": "ferromagnetic", "kind_of_order_is_decided_in_this_method": false, "net_moment_μB_per_formula_unit": 0.66, "magnetisation_T": 0.038, "site_moments_μB": {"Ti": 0.33, "Ta1": 0.05}, "spin_polarisation_at_fermi_level_percent": 1, "with_spin_orbit": {"sizes_of_spin_moments_μB": {"Ti": 0.41}, "net_spin_moment_μB_per_formula_unit": 0.72}, "without_it_on_the_same_k_points": {"sizes_of_spin_moments_μB": {"Ti": 0.39}, "net_spin_moment_μB_per_formula_unit": 0.69}, "list_of_orders": [{"order": "parallel spins (0.1 μB on Ti)", "energy_meV_per_magnetic_atom": 0}, {"order": "spins opposed in none of the Ti–Ti pairs at 6.45 Å and all at 7.22 Å", "energy_meV_per_magnetic_atom": 2.9}, {"order": "spins opposed in all of the Ti–Ti pairs at 6.45 Å and none at 7.22 Å (0.2 μB on Ti)", "energy_meV_per_magnetic_atom": 5.4}, {"order": "no moments", "energy_meV_per_magnetic_atom": 6.0}]}, "ground_state": {"method": "r²SCAN", "program": "dft", "energy_above_hull_meV_per_atom": 19}, "notes_on_the_results": {"notes": ["By their coarse meshes of k-points, the list's energies can be several meV off.", "The magnetic order is undecided, since the lowest states are too close to rank with confidence. One of them has no moments, and the values are for another. DFT often gives a metal weak moments that the real one lacks, so this one's may not be real.", "This is the lowest state found from 14 collinear starts. The list's distances and energies, per Ti, are from rougher runs with fewer k-points, on the structure relaxed from parallel spins. With the two compared states relaxed and with the full k-points, the best other state, which has no moments, lies 1.9 meV per Ti higher."]}}